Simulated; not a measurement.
{"formula": "YbCuSb2", "space_group": "P4/nmm", "property": "electric field gradients and quadrupole couplings", "method": {"name": "r²SCAN", "program": "dft", "known_error": "In our tests on 74 crystals, 83 quadrupole couplings of various elements lay typically 10% from the measured ones, and within 25% four times in five, though small ones can be far off."}, "notes": ["The gradients are for atoms at rest. Vzz is the tensor's principal value of largest size. A coupling is the size of eQVzz/h, for the isotope's tabulated quadrupole moment Q (Stone, IAEA, INDC(NDS)-0833, 2021). A site's number counts its element's sites in the structure's order.", "Spin–orbit coupling is left out, which can move the gradients at and beside Yb and Sb. In our tests it moved some heavy elements' by next to nothing, and Bi's in Bi₂Se₃ by over half.", "The remaining notes are on the crystal's structure and ground state.", "r²SCAN binds trivalent Yb too weakly, by about 0.6 eV for each Yb atom beyond its usual error, and divalent YbCl₂ by 0.4, in our tests against measurement. It also puts Yb's filled 4f levels too high, which narrows the gap of a compound of divalent Yb or closes it."], "caution": "Some of these results are doubtful; see the notes after them.", "values": {"sites": {"Yb": {"Vzz_1e21_V_per_m2": null}, "Cu": {"Vzz_1e21_V_per_m2": 0.04, "asymmetry": 0.0, "Vzz_axis": "along c", "isotope": "63Cu", "quadrupole_coupling_size_MHz": 0.219, "highest_NQR_line_MHz": 0.109}, "Sb1": {"Vzz_1e21_V_per_m2": -36.3, "asymmetry": 0.0, "isotope": "121Sb", "quadrupole_coupling_size_MHz": 477, "highest_NQR_line_MHz": 143}, "Sb2": {"Vzz_1e21_V_per_m2": 10.5, "asymmetry": 0.0, "isotope": "121Sb", "quadrupole_coupling_size_MHz": 138, "highest_NQR_line_MHz": 41.3}}}, "structure": {"origin_choice": 2, "cell": {"a": 4.324, "c": 9.747}, "sites": [["Yb", "2c", 0.25, 0.25, 0.2443], ["Cu", "2a", 0.75, 0.25, 0], ["Sb", "2b", 0.75, 0.25, 0.5], ["Sb", "2c", 0.25, 0.25, 0.8475]], "relaxed_in": "r²SCAN", "starting_structure": "a calculated one from the Materials Project"}, "ground_state": {"method": "r²SCAN", "program": "dft", "energy_above_hull_meV_per_atom": 0, "magnetic_order": "none"}, "notes_on_the_results": {"notes": ["In 10²¹ V/m², Vzz comes out as −0.3 (asymmetry 0.00) at Yb. That isn't given as a value, since the f shell may be partly filled, and this calculation can't be relied on for which of its orbitals are filled.", "At Cu, a coarser mesh of k-points changes the gradient by 21%.", "By Löwdin's projections, Cu's d orbitals hold 9.76 electrons, and dxy + dx²−y² − (dxz + dyz)/2 − dz² is 0.00, with z along the axis of Vzz. These counts move charge from anions to cations, so they compare only between sites with like neighbours, and to about 0.03 electron. A positive imbalance makes Vzz more positive, but uneven p orbitals, which aren't counted, often outweigh it.", "At Sb1 and Sb2, a coarser mesh of k-points may change the gradient by up to a quarter, or by 0.04 × 10²¹ V/m² where it is small.", "The remaining notes are on the crystal's structure and ground state.", "Spin–orbit coupling takes the ground state's density of states at the Fermi level from 0.60 to 1.05 per eV per atom. So large a change may come from a sharp peak, and is then unreliable."]}, "run_times": {"this_property": ["r²SCAN single point with electric field gradients (8 atoms, 2,250 k-points): 27 s on 16 vCPUs (AMD EPYC).", "r²SCAN single point with electric field gradients (8 atoms, 1,024 k-points): 43 s on 4 vCPUs (AMD EPYC).", "r²SCAN single point (8 atoms, 486 k-points): 37 s on 4 vCPUs (AMD EPYC).", "Together these used 13 vCPU-minutes."]}}